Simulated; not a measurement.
{"formula": "MgMnBr4", "space_group": "P2/m", "property": "one free layer's structure and bands, and the energy to peel it off the crystal", "method": {"name": "r²SCAN+U+rVV10 (U = 1.7 eV on Mn), with HSE06 for the gap that is marked so", "program": "dft", "known_error": "Layers with moments or a Hubbard U are all but untested against measurement, and in our tests of r²SCAN+rVV10 on others its exfoliation energies lay within the wide scatter of measurements for three crystals and 35% under the one measurement for a fourth, the gaps of 11 monolayers were on average a fifth narrower than tunnelling spectra give on a substrate (which itself narrows them), and the ionisation energies of three dichalcogenides were within 0.15 eV of the usual values on a substrate, so that with the narrow gaps their affinities came out 0.4 to 0.6 eV too large, while wide-gap BN's ionisation energy was 1.5 eV too small. Those tests were all without HSE06."}, "notes": ["The gap is called direct or indirect in the zone of the layer's magnetic cell.", "X lies along the layer's a, and Y along its b.", "The layer's gap and levels depend on the Hubbard U, and on the program: in our tests on three such layers, two programs' gaps differed by 0.03 to 0.5 eV.", "The layer's values leave out spin–orbit coupling.", "The free layer keeps the order of spins that it has within the crystal, and no other was tried.", "The shortest contact between the crystal's layers is Br–Br.", "The layer was relaxed with about 14 Å of vacuum between its images, keeping its symmetry, and wasn't tested for distortions or unstable vibrations. Its cell is converged to about 0.3% by its stress, with any steps made between relaxations in fixed cells.", "The space group and the ground state are the bulk crystal's, as are the sizes of the errors in the later notes, though their warnings about the method hold for the layer too.", "The remaining notes are on the crystal's structure and ground state.", "In our tests on five chlorides and bromides, the gap in r²SCAN with a U was up to 1.5 eV too narrow.", "r²SCAN+U+rVV10 can choose the wrong magnetic order, or give one to a crystal that really has none."], "caution": "Some of these results are doubtful; see the notes after them.", "values": {"exfoliation_energy_meV_per_Å2": 12.1, "exfoliation_energy_meV_per_atom": 52, "layer_band_gap_eV": 3.84, "layer_gap_is_direct": true, "layer_valence_top_at": "Y", "layer_conduction_bottom_at": "Y", "layer_band_gap_hse06_eV": 4.51, "layer_ionisation_energy_eV": 6.95, "layer_electron_affinity_eV": 3.12, "layer_magnetic_order": "antiferromagnetic", "layer_thickness_between_outermost_nuclei_Å": 3.03, "layer_strain_when_freed_percent": 0.0, "layer_spacing_in_the_crystal_Å": 6.26, "shortest_contact_between_layers_Å": 3.92}, "structure": {"free_layer": {"layer_group_in_its_standard_setting": "p2/m11", "cell": {"a": 3.844, "b": 13.32, "gamma": 90.0}, "columns": ["element", "x", "y", "height_Å", "moment_within_its_sphere_μB"], "atoms": [["Mg", 0.0, 0.0, 0.0, 0.0], ["Mg", 0.0, 0.5, 0.0, 0.0], ["Mn", 0.5, 0.25, 0.0, 4.56], ["Mn", 0.5, 0.75, 0.0, -4.56], ["Br", 0.0, 0.3345, -1.515, 0.04], ["Br", 0.0, 0.8345, -1.515, -0.04], ["Br", 0.5, 0.0821, -1.507, 0.02], ["Br", 0.5, 0.5821, -1.507, -0.02], ["Br", 0.5, 0.4179, 1.507, 0.02], ["Br", 0.5, 0.9179, 1.507, -0.02], ["Br", 0.0, 0.1655, 1.515, 0.04], ["Br", 0.0, 0.6655, 1.515, -0.04]], "relaxed_in": "r²SCAN+U+rVV10 (U = 1.7 eV on Mn)"}, "bulk_crystal": {"cell": {"a": 6.66, "b": 3.844, "c": 6.255, "beta": 90}, "sites": [["Mg", "1a", 0, 0, 0], ["Mn", "1e", 0.5, 0.5, 0], ["Br", "2m", 0.3311, 0, 0.242], ["Br", "2n", 0.1643, 0.5, 0.7596]], "relaxed_in": "r²SCAN+U+rVV10 (U = 1.7 eV on Mn)", "starting_structure": "a calculated one from the Alexandria database"}}, "ground_state": {"method": "r²SCAN+U+rVV10", "program": "dft", "energy_above_hull_meV_per_atom": 0, "magnetic_order": "antiferromagnetic"}, "notes_on_the_results": {"notes": ["Where the edges lie is less sure than the gap, since other valleys may come close.", "In HSE06, by the DFT code, at the same positions and without spin–orbit coupling, the layer's gap is 4.51 eV. The crystal's gap in HSE06 is 4.47 eV.", "The cell given is the layer's magnetic one, with 2 times the area of its chemical cell."]}, "run_times": {"this_property": ["r²SCAN+U+rVV10 single point, 7 runs (12 atoms, 60 k-points, spin-polarised): 5 to 10 s each on 16 vCPUs, summing to 56 s.", "r²SCAN+U+rVV10 single point, 2 runs (12 atoms, 12 k-points, spin-polarised, cell with vacuum): 26 to 27 s each on 4 vCPUs (AMD EPYC).", "r²SCAN+U+rVV10 relaxation in a fixed cell (12 atoms, 12 k-points, spin-polarised, cell with vacuum, 3 steps): 13 s on 16 vCPUs (AMD EPYC).", "r²SCAN+U+rVV10 single point with band energies, 2 runs (12 atoms, 12 k-points, spin-polarised, cell with vacuum): 24 s (bands at 37 k-points) and 28 s (bands at 41 k-points) on 16 vCPUs (AMD EPYC).", "HSE06 single point with band energies (12 atoms, 10 k-points, bands at 4 k-points, spin-polarised, cell with vacuum): 21 s on 32 vCPUs (AMD EPYC).", "HSE06 single point with band energies (12 atoms, 20 k-points, bands at 2 k-points, spin-polarised): 19 s on 16 vCPUs (AMD EPYC).", "Together these used 52 vCPU-minutes."]}}